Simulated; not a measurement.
{"material": "5 layers of MoSe₂, stacked as AbA CaC BcB CaC AbA", "series": ["5 layers of MoSe₂: the stacking changes"], "method": "Plane-wave PAW DFT in VASP, with static nuclei and a dipole correction, for a free-standing stack. It's relaxed in r²SCAN+rVV10 at 380 eV and 12×12 k-points, and again in each of rev-vdW-DF2, optB86b-vdW and LDA, on that method's own lattice. The lattice is the lone layer's. HSE06-D3(BJ) gives single points on the r²SCAN+rVV10 structures, at 350 eV and 6×6 k-points. Levels are generalised Kohn–Sham ones, on the mesh and the lines of symmetry, or for HSE06 on its mesh and at the main method's edges and valleys. Spin–orbit coupling is left out unless it's named, and starts with spin were tried in r²SCAN+rVV10. Each layer's type of structure is assumed, and it may never have been made in that form. The stacking is chosen, and keeps its threefold symmetry. It needn't be the lowest. The FFT grids are set by hand, so that compared runs share them, and VASP warns wherever one is under its accurate size.", "definitions": "A stacking's letters are its planes' sites from the bottom, with capitals for the anions and a space between layers. Two layers are parallel if the sites run the same way from the first plane of each to its second. The binding energy is against the layers alone on the same lattice, per area of one interface, and a spacing is between the facing planes of atoms. The potential's step is the electrostatic potential in the vacuum above less that below, and so is positive where the dipole points up. An electron's vacuum level is that much higher below than above. The polarisation is the dipole per area, which is ε₀ times the step. The moved electrons are those that cross the middle of a gap as the layers are put together.", "known_errors": ["Against measurements, r²SCAN+rVV10's mean absolute error, as a share of their mean, is 16% for the steps of BN's and four dichalcogenides' parallel stacks of 2 to 6 layers (chiefly Wang et al., arXiv:2108.07659, and Cao et al., arXiv:2407.20303; 14 values, mostly too low; 18% in changes between like cases, with 13 of 16 the right way; mark met); 0.3% for hexagonal layers' lattice constants, against their bulk crystals' (11 values, mostly too high; 2.2% in changes between like cases, with 53 of 53 the right way; mark met); 1.6% for the distances between layers' middles, against their bulk crystals' (13 values, mostly too high; 3.4% in changes between like cases, with 67 of 67 the right way; mark met). The marks are our own, and were set beforehand.", "r²SCAN+rVV10's steps are 10% off measured ones in bilayers and 20% in thicker stacks, for BN and dichalcogenides. It puts MoS₂'s above those of WS₂, MoSe₂ and WSe₂, where the one study of all four puts it lowest.", "The LDA has no long-range dispersion. Its binding energies in an early sample of bilayers differ from r²SCAN+rVV10's by 34% (144 cases, mostly below, and 50% at worst).", "Band edges and gaps weren't checked against measurements. These methods' gaps, HSE06's included, are usually under a free layer's quasiparticle gap."], "layers": [{"layer": "MoSe₂", "structure": "trigonal prismatic (H)", "r²SCAN+rVV10": {"own_lattice_constant_A": 3.302, "strain_percent": 0.0, "size_of_its_own_step_V": 0.0}}], "each_layer_against_the_one_below": ["parallel", "parallel", "parallel", "parallel"], "lattice_constant_A": {"r²SCAN+rVV10": 3.302, "rev-vdW-DF2": 3.294, "optB86b-vdW": 3.291, "LDA": 3.244}, "binding_energy_meV_per_A2": {"r²SCAN+rVV10": 21.73, "LDA": 12.86}, "spacings_from_the_bottom_A": {"r²SCAN+rVV10": [3.25, 3.245, 3.245, 3.25], "rev-vdW-DF2": [3.155, 3.156, 3.156, 3.155], "optB86b-vdW": [3.167, 3.169, 3.169, 3.167], "LDA": [3.04, 3.049, 3.049, 3.04]}, "potential's_step_mV": {"r²SCAN+rVV10": 0.0, "rev-vdW-DF2": 0.0, "optB86b-vdW": 0.0, "LDA": 0.0, "HSE06-D3(BJ)": 0.0}, "methods_agree_on_its_sign": "too small to tell", "polarisation_pC_per_m": {"r²SCAN+rVV10": 0.0, "rev-vdW-DF2": 0.0, "optB86b-vdW": 0.0, "LDA": 0.0, "HSE06-D3(BJ)": 0.0}, "rise_of_the_mean_potential_at_the_atoms_from_each_layer_to_the_next_mV": {"r²SCAN+rVV10": [55.6, 48.2, -48.2, -55.6], "rev-vdW-DF2": [63.4, 52.7, -52.7, -63.4], "rev-vdW-DF2 with spin–orbit coupling": [63.1, 52.7, -52.7, -63.1], "optB86b-vdW": [59.9, 50.3, -50.3, -59.9], "LDA": [81.1, 65.4, -65.4, -81.1], "HSE06": [54.4, 46.7, -46.7, -54.4]}, "electrons_moved_up_across_each_gap_1e12_per_cm2": {"r²SCAN+rVV10": [-1.57, -1.53, 1.53, 1.57]}, "gap_eV": {"r²SCAN+rVV10": 1.093, "rev-vdW-DF2": 0.908, "rev-vdW-DF2 with spin–orbit coupling": 0.884, "optB86b-vdW": 0.934, "LDA": 0.816, "HSE06": 1.51}, "valence_and_conduction_edges_against_the_vacuum_above_eV": {"r²SCAN+rVV10": [-5.285, -4.192], "rev-vdW-DF2": [-5.287, -4.38], "rev-vdW-DF2 with spin–orbit coupling": [-5.27, -4.386], "optB86b-vdW": [-5.25, -4.317], "LDA": [-5.256, -4.439], "HSE06": [-5.48, -3.971]}, "their_places": {"r²SCAN+rVV10": ["Γ, with 8%, 27%, 30%, 27% and 8% on the layers from the bottom", "0.56 of the way from Γ to K, with 6%, 23%, 42%, 23% and 6% on the layers from the bottom"], "rev-vdW-DF2 with spin–orbit coupling": ["Γ, with 9%, 27%, 28%, 27% and 9% on the layers from the bottom", "0.56 of the way from Γ to K, with 6%, 23%, 42%, 23% and 6% on the layers from the bottom"], "HSE06": ["Γ, with 8%, 27%, 31%, 27% and 8% on the layers from the bottom", "0.56 of the way from Γ to K, with 6%, 24%, 41%, 24% and 6% on the layers from the bottom"]}, "r²SCAN+rVV10_structure": {"cell_A": [[2.8598, -1.6511, 0.0], [2.8598, 1.6511, 0.0], [0.0, 0.0, 44.0]], "fractional_positions": {"Se": "0.0000 0.0000 0.1636; 0.0000 0.0000 0.2391; 0.6667 0.6667 0.3130; 0.6667 0.6667 0.3885; 0.3333 0.3333 0.4622; 0.3333 0.3333 0.5378; 0.6667 0.6667 0.6115; 0.6667 0.6667 0.6870; 0.0000 0.0000 0.7609; 0.0000 0.0000 0.8364", "Mo": "0.3333 0.3333 0.2014; 0.0000 0.0000 0.3508; 0.6667 0.6667 0.5000; 0.0000 0.0000 0.6492; 0.3333 0.3333 0.7986"}}, "run_times": ["r²SCAN+rVV10 relaxation in VASP, 3 runs (3 atoms): 43 to 157 s each on 8 vCPUs (AMD EPYC).", "r²SCAN+rVV10 relaxation in VASP (15 atoms): 925 s on 16 vCPUs (AMD EPYC).", "r²SCAN+rVV10 single point and bands in VASP (15 atoms): 365 s on 32 vCPUs (AMD EPYC).", "rev-vdW-DF2 relaxation in VASP, 2 runs (3 atoms): 66 to 89 s each on 8 vCPUs (AMD EPYC).", "rev-vdW-DF2 relaxation in VASP (15 atoms): 414 s on 16 vCPUs (AMD EPYC).", "rev-vdW-DF2 single point and bands in VASP (15 atoms): 225 s on 16 vCPUs (AMD EPYC).", "rev-vdW-DF2 single point and bands with spin–orbit coupling in VASP (15 atoms): 897 s on 32 vCPUs (Intel Xeon).", "optB86b-vdW relaxation in VASP, 2 runs (3 atoms): 65 to 77 s each on 8 vCPUs (AMD EPYC).", "optB86b-vdW relaxation in VASP (15 atoms): 449 s on 16 vCPUs (Intel Xeon).", "optB86b-vdW single point and bands in VASP (15 atoms): 282 s on 16 vCPUs (AMD EPYC).", "LDA relaxation in VASP, 2 runs (3 atoms): 22 to 33 s each on 8 vCPUs (AMD EPYC, Intel Xeon).", "LDA relaxation in VASP (15 atoms): 477 s on 16 vCPUs (Intel Xeon).", "LDA single point and bands in VASP (15 atoms): 255 s on 16 vCPUs (AMD EPYC).", "r²SCAN+rVV10 single points with spin in VASP (15 atoms): 902 s on 16 vCPUs (AMD EPYC).", "r²SCAN+rVV10 single points of the layers, together and alone, in VASP (15 atoms): 464 s on 16 vCPUs (AMD EPYC).", "HSE06-D3(BJ) single point in VASP (15 atoms): 1,422 s on 32 vCPUs (AMD EPYC)."]}